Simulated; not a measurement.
{"formula": "HgBeSe2", "space_group": "I-42d", "property": "point defect", "of": {"defect": "interstitial Be"}, "method": {"name": "HSE06 supercell at one k-point, with the atoms held where r²SCAN left them after a search in PBEsol, and corrected for its size", "program": "VASP 6.6.1, with our DFT code for the band gap and the permittivities, and pydefect 0.10.1 for the correction"}, "notes": ["Charges from +2 to 0 were calculated, in a supercell of 48 atoms whose images lie 10.6 Å apart. There, at one mean-value k-point, away from Γ, VASP relaxed seven defect structures with PBEsol, and then, with r²SCAN, the best at each charge that the defect held. A relaxation stops, often at its first step in the second functional, once it is predicted to gain under 4 meV more in the first or 8 meV in the second, and that gain is counted. One that runs out of steps may have up to 50 meV left. The size correction (after Kumagai and Oba) uses a static permittivity of 14.3 to 17.9 by axis.", "Only its likeliest places were calculated, so a lower one may have been missed. Only the nearest neighbours are listed, so longer bonds may be left out.", "A shallow level's depth isn't the hybrid's own, since the model takes its mass and permittivity from the study in r²SCAN.", "The remaining notes are on the crystal's structure and ground state.", "The gap in r²SCAN is typically 20 to 30% too narrow, by our tests."], "caution": "Some of these results are doubtful; see the notes after them.", "values": {"host_band_gap_eV": 1.86, "stable_charges": [2, 1, 0], "further_charges_may_be_stable": true, "transition_levels": [{"charges": "+2/+1", "above_valence_band_eV": 1.82, "below_conduction_band_eV": 0.04, "kind": "shallow donor"}, {"charges": "+1/0", "above_valence_band_eV": 1.86, "below_conduction_band_eV": 0.0, "kind": "shallow donor"}]}, "structure": {"cell": {"a": 5.743, "c": 10.849}, "sites": [["Hg", "4a", 0, 0, 0], ["Be", "4b", 0, 0, 0.5], ["Se", "8d", 0.3128, 0.25, 0.125]], "relaxed_in": "r²SCAN", "starting_structure": "a calculated one from the Alexandria database"}, "ground_state": {"method": "r²SCAN", "program": "our DFT code", "energy_above_hull_meV_per_atom": 30, "magnetic_order": "none"}, "notes_on_the_results": {"notes": ["VASP then ran HSE06 on four of the defect's structures and on the perfect cell, with the atoms held. Those are the states that were stable in r²SCAN or might become so, and the hybrid hasn't tested any other charge. The valence-band top is the perfect cell's highest level, moved by r²SCAN's step from its k-point to the true top, and the gap of 1.9 eV is HSE06's by our DFT code. These values leave out spin–orbit coupling, which narrows the ground state's gap by 0.08 eV.", "As the Fermi level rises through the gap, the defect's charge goes from +2 to +1, then 0. (+2/+1) is shallow: no deeper state of its electron was found, and a hydrogen-like model with a calculated band mass of 0.16 free-electron masses binds it by roughly 0.037 eV. (+1/0) is shallow: no deeper state of its electron was found, and a hydrogen-like model with a calculated band mass of 0.16 free-electron masses binds it by under 0.01 eV. No negative state was found to be stable in the gap.", "Counting from the valence-band top, the study from r²SCAN's energies, in the same gap, has (+2/+1) at 1.64 eV; (+1/0) at 1.80 eV. That study's energy at a charge of +1 isn't plain r²SCAN's, whose self-interaction tends to spread a carrier. The trapped electron's energy is taken from its orbital, as calculated in the same structure without that carrier. Not all of that study's levels are settled.", "At a charge of +2, it has 3 Se at 2.17 Å and 2 Be at 2.60 Å.", "No run was made at a negative charge, since the search stops where PBEsol shows no level of the defect's own for more electrons, so such a state isn't ruled out."], "on_the_method": {"known_error": "This sort of defect wasn't checked systematically, but donors' levels deeper than 0.1 eV were 0.3 eV from measured ones on average, and anion vacancies' 0.5 eV."}}, "run_times": {"this_property": ["Our DFT code, r²SCAN single point (8 atoms, 75 k-points): 6 s on 4 vCPUs (AMD EPYC).", "Our DFT code, HSE06 single point with band energies (8 atoms, 75 k-points, bands at 1 k-point): 32 s on 16 vCPUs (AMD EPYC).", "Our DFT code, r²SCAN single point with band energies (8 atoms, 5×5×5 k-mesh, bands at 4 k-points): 8 s on 4 vCPUs (AMD EPYC).", "Our DFT code, r²SCAN DFPT Γ-point phonons, permittivity and Born charges with their ground state (8 atoms, 147 k-points, further k-points of its own for the field's response): 46 s on 16 vCPUs (AMD EPYC).", "pydefect, finite-size charge corrections, 15 runs: 2 to 3 s each on 4 vCPUs, summing to 36 s.", "Its runs, timed or not, include those on the perfect crystal, and the semilocal search for the defect's structures."]}}